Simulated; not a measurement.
{"formula": "ErCdGa", "space_group": "P-62m", "property": "relaxed structure and formation energy", "method": {"name": "r²SCAN", "program": "our DFT code", "known_error": "On compounds of trivalent lanthanides with 4f in the core in our tests, it missed measured volumes by 1.5% and five formation enthalpies by 0.1 eV per atom on average."}, "notes": ["A learned potential took the relaxation's first steps, and DFT finished it. No distortion of lower symmetry was looked for, except any that an order of spins or orbitals brings, so the crystal may be unstable against one.", "The hull is built from a list of measured and predicted phases of these elements, in the same method. Most of those were relaxed by a learned potential and then loosely by DFT, which in a few left the potential's cell as it was.", "The states at the Fermi level are averaged over about 0.1 eV.", "A label such as Ga1 counts that element's sites, in the structure's order.", "Er is calculated as trivalent, with its 4f electrons held in the core, so their moment and levels are left out. Its PAW file is pslibrary's, regenerated with an added f projector that was set by agreement with VASP."], "structure": {"cell": {"a": 7.146, "c": 4.347}, "sites": [["Er", "3f", 0.4252, 0, 0], ["Cd", "3g", 0.7508, 0, 0.5], ["Ga", "1a", 0, 0, 0], ["Ga", "2d", "1/3", "2/3", 0.5]], "relaxed_in": "r²SCAN", "before_relaxation": {"source": "a calculated one from the Materials Project", "space_group": "P-62m", "cell": {"a": 7.146, "c": 4.356}, "sites": [["Er", "3f", 0.4247, 0, 0], ["Cd", "3g", 0.7504, 0, 0.5], ["Ga", "1a", 0, 0, 0], ["Ga", "2d", "1/3", "2/3", 0.5]]}}, "values": {"formation_energy_eV_per_atom": -0.582, "energy_above_hull_meV_per_atom": 0, "band_gap_eV": 0.0, "states_at_fermi_level_per_eV_per_atom": 0.12, "unenhanced_sommerfeld_coefficient_mJ_per_K2_per_mol_of_atoms": 0.28, "density_g_per_cm3": 9.05, "volume_Å3_per_atom": 21.36, "magnetic_order_without_4f_moments": "none", "dimensions_of_bonding": 3, "is_polar": false, "nearest_neighbours_Å": {"Cd–Ga": 2.73, "Er–Ga": 3.04}, "neighbours": {"Er": "5 Ga at 3.04 Å, 6 Cd (2 at 3.18 and 4 at 3.42 Å) and 4 Er at 3.69 Å", "Cd": "4 Ga (2 at 2.73 and 2 at 2.81 Å), 2 Cd at 3.08 Å and 6 Er (2 at 3.18 and 4 at 3.42 Å)", "Ga1": "6 Cd at 2.81 Å and 3 Er at 3.04 Å", "Ga2": "3 Cd at 2.73 Å and 6 Er at 3.04 Å"}, "lowest_mixture_of_other_formulas": [{"formula": "Er2CdGa2", "space_group": "P4/mbm", "share_of_atoms": 0.417, "formation_energy_eV_per_atom": -0.635, "structure_is_from": "OQMD"}, {"formula": "ErCd3", "space_group": "Cmcm", "share_of_atoms": 0.333, "formation_energy_eV_per_atom": -0.302, "structure_is_from": "the Materials Project"}, {"formula": "ErGa2", "space_group": "P6/mmm", "share_of_atoms": 0.25, "formation_energy_eV_per_atom": -0.724, "structure_is_from": "the Materials Project"}], "energy_above_that_mixture_meV_per_atom": -36}, "notes_on_the_results": {"notes": ["The formation energy is relative to hcp Er (with weak ferromagnetic 5d moments in r²SCAN; another order or stacking of that metal may lie slightly lower), hcp Cd and α-Ga.", "An estimate puts this formula's other structure higher. It rests on a stored DFT result in VASP's r²SCAN, shifted by a fit to the scale of our DFT code's r²SCAN. Only the shift depends on a structure that a learned potential relaxed. The nearest is in space group P6_3mc, and is estimated to lie about 25 meV per atom higher.", "The relaxed crystal is itself among the listed phases, one from the Materials Project, and the Materials Project or the COD lists a sample in its space group.", "Formation energies here have false steps from one lanthanide to the next. The energy above the hull mostly cancels these steps. These calculations overstate the lanthanides' contraction. In our r²SCAN tests against measured cells, insulators' volumes were typically 2% too large with Pr or Nd and 1 to 2% too small with Dy to Tm, against 0.5% too large with Y, La or Lu.", "No lower state came from starting with parallel spins.", "Its electrons could fill whole bands, but these overlap the next by at least 0.73 eV.", "In r²SCAN the crystal came out without moments, but a metal with much Er can have a lower state with weak 5d moments, as the element has. Its formation energy, and any height above the hull, would then be slightly too high."]}, "run_times": {"relaxation_and_ground_state": ["Our DFT code, r²SCAN single point, 5 runs (9 atoms): from 7 s (200 k-points, light settings) to 47 s (200 k-points, spin-polarised, light settings) on 4 vCPUs, summing to 1.9 min.", "Our DFT code, r²SCAN relaxation (9 atoms, 225 k-points, 5 steps): 36 s on 4 vCPUs (AMD EPYC).", "Our DFT code, r²SCAN single point with band energies, 2 runs (9 atoms, 324 k-points): 23 s (bands at 116 k-points) and 44 s (bands at 321 k-points) on 16 vCPUs (Intel Xeon).", "Our DFT code, r²SCAN single point with band energies, 2 runs (9 atoms, 324 k-points): 15 s (bands at 8 k-points) and 60 s (bands at 21 k-points) on 4 vCPUs.", "Together these used 33 vCPU-minutes."]}}